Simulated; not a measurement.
{"formula": "YPdSb", "space_group": "F-43m", "property": "point defect", "of": {"defect": "Se on Sb's site"}, "method": {"name": "r²SCAN supercell at one k-point, searched from several starting structures in PBEsol, corrected for its size, and set against HSE06's band edges", "program": "VASP 6.6.1, with our DFT code for the band edges and the permittivity, and pydefect 0.10.1 for the correction"}, "notes": ["Charges from +1 to −1 were calculated, in a supercell of 48 atoms whose images lie 11.4 Å apart. There, at one mean-value k-point, away from Γ, VASP relaxed ten defect structures with PBEsol, and then, with r²SCAN, the best at each charge that the defect held. A relaxation stops, often at its first step in the second functional, once it is predicted to gain under 4 meV more in the first or 8 meV in the second, and that gain is counted. One that runs out of steps may have up to 50 meV left. The size correction (after Kumagai and Oba) uses a static permittivity of 18.0.", "Only the nearest neighbours are listed, so longer bonds may be left out."], "caution": "Some of these results are doubtful; see the notes after them.", "structure": {"cell": {"a": 6.575}, "sites": [["Y", "4a", 0, 0, 0], ["Pd", "4c", 0.25, 0.25, 0.25], ["Sb", "4b", 0.5, 0.5, 0.5]], "relaxed_in": "r²SCAN", "starting_structure": "a calculated one from the Materials Project"}, "values": {"host_band_gap_eV": 0.43, "stable_charges": [1, 0], "transition_levels": [{"charges": "+1/0", "above_valence_band_eV": 0.41, "below_conduction_band_eV": 0.03, "kind": "shallow donor"}], "formation_energy_with_fermi_level_at_valence_band_top_eV": {"+1": 1.22, "0": 1.63}, "formation_energy_with_fermi_level_in_mid_gap_eV": 1.44, "growth_for_these_energies": {"favours_the_defect": "most", "chemical_potentials_from_elements_at_0_K_eV": {"Se": -1.96, "Sb": -0.85}, "in_equilibrium_with": ["solid YPd₃ from the Materials Project", "solid Y₂Se₃ from the Materials Project"]}}, "ground_state": {"method": "r²SCAN", "program": "our DFT code", "energy_above_hull_meV_per_atom": 0, "magnetic_order": "none"}, "notes_on_the_results": {"notes": ["Aligned by the mean electrostatic potential, HSE06's valence-band top lies 0.12 eV below r²SCAN's, and its conduction-band bottom 0.01 eV above r²SCAN's, whose gap is 0.30 eV with the supercell's settings. These values leave out spin–orbit coupling, which narrows the ground state's gap by 0.08 eV. Unless it is said below, a deep level stays put while those edges move, so its depth changes by that edge's shift.", "The level (+1/0) is shallow: no deeper state of its electron was found by a search that began in PBEsol, and a hydrogen-like model with a calculated band mass of 0.64 free-electron masses binds it by roughly 0.027 eV.", "At a charge of +1, it has 4 Pd at 2.90 Å and 6 Y at 3.27 Å, where Sb had 4 Pd at 2.85 Å and 6 Y at 3.29 Å.", "This method can miss carriers that trap themselves on low-spin Co in its oxides, so it may miss one on Pd here, and a shallow level may in truth be deep. At a charge of −1 the extra electrons spread widely from each of the search's usual starting structures that settled in PBEsol, whose conduction band lies too low. So four distorted starting structures were relaxed again at a k-point where that band lies 0.54 eV higher. None gave a settled structure with those electrons localised in the gap. A DX centre isn't ruled out.", "The remaining notes are on the crystal's structure and ground state.", "Without spin–orbit coupling, a narrow gap in r²SCAN of a compound of Sb, Te, Hg or Tl can be too wide as well as too narrow."], "on_the_method": {"known_error": "Twenty donors' levels were 0.15 eV from measured ones on average, but the seven deeper than 0.1 eV were 0.4 off and the worst 1.4; formation energies were 0.5 eV off for Schottky and Frenkel pairs, nearly all in halides, and a like calculation of neutral oxygen vacancies was 0.8 eV off."}}, "run_times": {"this_property": ["Our DFT code, r²SCAN single point (3 atoms, 5×5×5 k-mesh): 2 s on 4 vCPUs (AMD EPYC 9R45).", "Our DFT code, HSE06 single point with band energies (3 atoms, 6×6×6 k-mesh, bands at 1 k-point): 12 s on 16 vCPUs (AMD EPYC).", "Our DFT code, r²SCAN single point with band energies (3 atoms, 7×7×7 k-mesh, bands at 4 k-points): 3 s on 4 vCPUs (AMD EPYC).", "Our DFT code, r²SCAN DFPT Γ-point phonons, permittivity and Born charges with their ground state (3 atoms, 7×7×7 k-mesh, further k-points of its own for the field's response): 26 s on 4 vCPUs (AMD EPYC).", "pydefect, finite-size charge corrections, 9 runs: 2 s each on 4 vCPUs (Intel Xeon), summing to 18 s.", "Its runs, timed or not, include those on the perfect crystal, and any on an element, but not those behind its hull of competing phases."]}}